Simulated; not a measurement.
{"formula": "S2Br2", "space_group": "Aea2", "property": "relaxed structure and formation energy", "method": {"name": "r²SCAN+rVV10", "program": "dft", "known_error": "On crystals of molecules or chains in our tests, it missed measured formation enthalpies by 0.07 eV per atom and volumes by 3% on average. Its competing phases and elements may have used any of our builds. Put on one zero, their energies agreed within 0.13 meV per atom in nine of ten, but about one magnetic run in fifty ended in another state."}, "notes": ["A learned potential took the relaxation's first steps, and DFT finished it. No distortion of lower symmetry was looked for, except any that an order of spins or orbitals brings, so the crystal may be unstable against one.", "The hull is built from a list of measured and predicted phases of these elements, in the same method. Most of those were relaxed by a learned potential and then loosely by DFT, which in a few left the potential's cell as it was.", "The cohesive energy is relative to free atoms, and not to free molecules.", "In a crystal of molecules, the gap in r²SCAN+rVV10 was typically 35 to 45% narrower than by G₀W₀ in our tests."], "structure": {"cell": {"a": 13.813, "b": 6.524, "c": 5.07}, "sites": [["S", "8b", 0.0458, 0.1117, 0], ["Br", "8b", 0.1644, 0.0627, 0.3083]], "relaxed_in": "r²SCAN+rVV10", "before_relaxation": {"source": "a measured one from the Crystallography Open Database", "space_group": "Aea2", "cell": {"a": 13.49, "b": 6.788, "c": 5.245}, "sites": [["S", "8b", 0.0468, 0.1092, 0], ["Br", "8b", 0.1619, 0.0567, 0.2995]]}}, "values": {"formation_energy_eV_per_atom": -0.05, "energy_above_hull_meV_per_atom": 0, "cohesive_energy_eV_per_atom": 2.33, "band_gap_eV": 2.08, "gap_is_direct": false, "least_direct_gap_eV": 2.29, "density_g_per_cm3": 3.26, "volume_Å3_per_atom": 28.55, "magnetic_order": "none", "dimensions_of_bonding": 0, "is_polar": true, "nearest_neighbours_Å": {"S–S": 1.93, "S–Br": 2.29}, "neighbours": {"S": "1 S at 1.93 Å and 1 Br at 2.29 Å (S–S–Br 111°)", "Br": "1 S at 2.29 Å"}, "lowest_mixture_of_other_formulas": [{"formula": "SBr4", "space_group": "Ama2", "share_of_atoms": 0.625, "formation_energy_eV_per_atom": -0.045, "structure_is_by_analogy": true}, {"formula": "S", "share_of_atoms": 0.375}], "energy_above_that_mixture_meV_per_atom": -22}, "measured": ["Measured at an unlisted temperature: a = 13.490 Å, b = 6.788 Å and c = 5.245 Å (Zeitschrift für Naturforschung B 38, 1, 1983; COD 7222753). The relaxed volume is 4.9% smaller. In the measured cell, the relaxed fractional coordinates put every atom within 0.06 Å of its measured place. One S atom's nearest Br in the measured crystal lies at 2.24 Å, and in the relaxed one those two lie 2.29 Å apart. Either the calculation or the measurement may be at fault, since published coordinates are often much less sure than the cell.", "Measured: volume 30.02 Å³/atom (diffraction)."], "notes_on_the_results": {"notes": ["The strongest bonds, judged by their lengths, form separate S₂Br₂ groups, and the shortest contact between those is S–S at 3.36 Å.", "The formation energy is relative to orthorhombic S₈ and solid Br₂.", "Another structure of this formula, one built by analogy with a form of SCl, in space group Fdd2, lies 5 meV per atom above the crystal, which counts as a tie, and its volume is about 3% larger.", "No moments survive from a start with parallel spins.", "The band gap is indirect, from a point near k = (0.5, 0.43, 0.43) to Γ. The least direct gap lies at a point near k = (0.5, 0.4, 0.4). Here k is in the reciprocal axes of the conventional cell."]}, "run_times": {"relaxation_and_ground_state": ["r²SCAN+rVV10 single point (8 atoms, 48 k-points, spin-polarised): 12 s on 4 vCPUs (AMD EPYC).", "r²SCAN+rVV10 relaxation (8 atoms, 48 k-points, 10 steps): 27 s on 4 vCPUs (AMD EPYC).", "r²SCAN+rVV10 relaxation (8 atoms, 216 k-points, 2 steps): 6 s on 16 vCPUs (AMD EPYC).", "r²SCAN+rVV10 single point with band energies, 2 runs (8 atoms, 48 k-points): 9 s (bands at 95 k-points) and 13 s (bands at 83 k-points) on 16 vCPUs (AMD EPYC).", "Together these used 10 vCPU-minutes."]}}